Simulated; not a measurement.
{"formula": "Sr4IrGa3", "space_group": "Pmm2", "property": "relaxed structure and formation energy", "method": {"name": "r²SCAN", "program": "dft", "known_error": "On alloys and other crystals with few anions or none in our tests, it missed measured formation enthalpies by 0.05 eV per atom and volumes by 1.5% on average. Its competing phases and elements may have used any of our builds. Put on one zero, their energies agreed within 0.13 meV per atom in nine of ten, but about one magnetic run in fifty ended in another state."}, "notes": ["A learned potential took the relaxation's first steps, and DFT finished it. No distortion of lower symmetry was looked for, except any that an order of spins or orbitals brings, so the crystal may be unstable against one.", "The values with spin–orbit coupling rest on a further run, with no atom moved. All the others leave it out.", "The hull is built from a list of measured and predicted phases of these elements, in the same method. Most of those were relaxed by a learned potential and then loosely by DFT, which in a few left the potential's cell as it was.", "In our tests the cohesive energies of 22 transition metals missed by 0.4 eV per atom on average, and a compound carries its elements' errors in proportion.", "The states at the Fermi level are averaged over about 0.1 eV.", "A label such as Sr1 counts that element's sites, in the structure's order.", "The formation energy is relative to fcc Sr (ferromagnetic in r²SCAN, unlike the real metal; the moments lower that metal by about 8 meV per Sr atom), fcc Ir and α-Ga.", "Our list of phases has no other structure of this formula, so none was compared."], "structure": {"cell": {"a": 4.381, "b": 4.707, "c": 11.506}, "sites": [["Sr", "1a", 0, 0, 0], ["Sr", "1b", 0, 0.5, 0.4751], ["Sr", "1c", 0.5, 0, 0.7043], ["Sr", "1d", 0.5, 0.5, 0.202], ["Ir", "1a", 0, 0, 0.2945], ["Ga", "1b", 0, 0.5, 0.7886], ["Ga", "1c", 0.5, 0, 0.3928], ["Ga", "1d", 0.5, 0.5, 0.9059]], "relaxed_in": "r²SCAN", "before_relaxation": {"source": "a calculated one from the Alexandria database", "space_group": "Pmm2", "cell": {"a": 4.417, "b": 4.709, "c": 11.606}, "sites": [["Sr", "1a", 0, 0, 0], ["Sr", "1b", 0, 0.5, 0.4752], ["Sr", "1c", 0.5, 0, 0.7038], ["Sr", "1d", 0.5, 0.5, 0.202], ["Ir", "1a", 0, 0, 0.2939], ["Ga", "1b", 0, 0.5, 0.7866], ["Ga", "1c", 0.5, 0, 0.3934], ["Ga", "1d", 0.5, 0.5, 0.907]]}}, "values": {"formation_energy_eV_per_atom": -0.468, "energy_above_hull_meV_per_atom": 36, "cohesive_energy_eV_per_atom": 3.32, "band_gap_eV": 0.0, "states_at_fermi_level_per_eV_per_atom": 0.6, "unenhanced_sommerfeld_coefficient_mJ_per_K2_per_mol_of_atoms": 1.42, "density_g_per_cm3": 5.26, "volume_Å3_per_atom": 29.66, "magnetic_order": "none", "formation_energy_with_spin_orbit_eV_per_atom": -0.46, "band_gap_with_spin_orbit_eV": 0.0, "states_at_fermi_level_with_spin_orbit_per_eV_per_atom": 0.6, "dimensions_of_bonding": 3, "is_polar": true, "nearest_neighbours_Å": {"Ir–Ga": 2.47, "Ga–Ga": 2.57, "Sr–Ir": 3.14, "Sr–Ga": 3.22}, "neighbours": {"Sr1": "6 Ga (2 at 3.38 and 4 at 3.39 Å), 1 Ir at 3.39 Å and 6 Sr (4 at 3.97 and 2 at 4.05 Å)", "Sr2": "2 Ir at 3.14 Å, 5 Ga (4 at 3.35 and 1 at 3.61 Å) and 6 Sr (2 at 3.83 and 4 at 4.16 Å)", "Sr3": "7 Ga (2 at 3.30, 4 at 3.36 and 1 at 3.58 Å) and 6 Sr (2 at 4.05 and 4 at 4.16 Å)", "Sr4": "3 Ga (2 at 3.22 and 1 at 3.41 Å), 4 Ir at 3.39 Å and 6 Sr (2 at 3.83 and 4 at 3.97 Å)", "Ir": "2 Ga at 2.47 Å (125° apart) and 7 Sr (2 at 3.14 and 5 at 3.39 Å)", "Ga1 and Ga3": "2 Ga at 2.57 Å (117° apart) and 7 Sr at 3.30 to 3.61 Å", "Ga2": "2 Ir at 2.47 Å (125° apart) and 7 Sr (2 at 3.22, 4 at 3.35 and 1 at 3.58 Å)"}, "lowest_mixture_of_other_formulas": [{"formula": "Sr8Ga7", "space_group": "P2_13", "share_of_atoms": 0.5, "formation_energy_eV_per_atom": -0.481, "structure_is_from": "the Materials Project"}, {"formula": "Sr2IrGa", "space_group": "R3m", "share_of_atoms": 0.367, "formation_energy_eV_per_atom": -0.507, "structure_is_from": "OQMD"}, {"formula": "Sr3Ir2Ga3", "space_group": "Pnma", "share_of_atoms": 0.133, "formation_energy_eV_per_atom": -0.586, "structure_is_from": "Alexandria"}], "energy_above_that_mixture_meV_per_atom": 36}, "notes_on_the_results": {"notes": ["No moments survive from a start with parallel spins."]}, "run_times": {"relaxation_and_ground_state": ["The learned potential PET-MAD, first guess at the structure, which DFT may not use (8 atoms): 11 s on 4 vCPUs (AMD EPYC).", "r²SCAN single point, 4 runs (8 atoms): from 14 s (128 k-points, light settings) to 49 s (40 k-points, spin-polarised) on 4 vCPUs (AMD EPYC), summing to 2.1 min.", "r²SCAN relaxation (8 atoms, 168 k-points, 5 steps): 13 s on 16 vCPUs (AMD EPYC).", "r²SCAN single point with band energies (8 atoms, 196 k-points, bands at 186 k-points): 12 s on 16 vCPUs (AMD EPYC).", "r²SCAN single point with density of states (8 atoms, 108 k-points, 864-point k-mesh for the density of states): 18 s on 16 vCPUs (AMD EPYC).", "r²SCAN+SOC single point with density of states (8 atoms, 108 k-points, 864-point k-mesh for the density of states): 36 s on 16 vCPUs (AMD EPYC).", "Together these used 30 vCPU-minutes."]}}